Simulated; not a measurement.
{"formula": "AlSb", "space_group": "P6_3mc", "property": "point defect", "of": {"defect": "O on Sb's site"}, "method": {"name": "HSE06 supercell at one k-point, with the atoms held where r²SCAN+rVV10 left them after a search in PBEsol, and corrected for its size", "program": "VASP 6.6.1, with our DFT code for the band gap and the permittivities, and pydefect 0.10.1 for the correction"}, "notes": ["Charges from +1 to −3 were calculated, in a supercell of 48 atoms whose images lie 11.2 Å apart. There, at one mean-value k-point, away from Γ, VASP relaxed 20 defect structures with PBEsol, and then, with r²SCAN+rVV10, the best at each charge that the defect held. A relaxation stops, often at its first step in the second functional, once it is predicted to gain under 4 meV more in the first or 8 meV in the second, and that gain is counted. One that runs out of steps may have up to 50 meV left. The size correction (after Kumagai and Oba) uses a static permittivity of 11.1 to 11.7 by axis.", "Only the nearest neighbours are listed, so longer bonds may be left out.", "The remaining notes are on the crystal's structure and ground state.", "The gap in r²SCAN+rVV10 is typically 20 to 30% too narrow, by our tests.", "With spin–orbit coupling a gap in r²SCAN+rVV10 is usually too narrow, so it needn't be nearer the real one than the gap without."], "values": {"host_band_gap_eV": 1.64, "stable_charges": [1, -1], "further_charges_may_be_stable": true, "transition_levels": [{"charges": "+1/-1", "above_valence_band_eV": 0.71, "below_conduction_band_eV": 0.93}]}, "structure": {"cell": {"a": 4.339, "c": 7.156}, "sites": [["Al", "2b", "1/3", "2/3", 0], ["Sb", "2b", "1/3", "2/3", 0.3736]], "relaxed_in": "r²SCAN+rVV10", "starting_structure": "a calculated one from the Materials Project"}, "ground_state": {"method": "r²SCAN+rVV10", "program": "our DFT code", "energy_above_hull_meV_per_atom": 7, "magnetic_order": "none"}, "notes_on_the_results": {"notes": ["VASP then ran HSE06 on five of the defect's structures and on the perfect cell, with the atoms held. Those are the states that were stable in r²SCAN or might become so, and the hybrid hasn't tested any other charge. The valence-band top is the perfect cell's highest level, moved by r²SCAN's step from its k-point to the true top, and the gap of 1.6 eV is HSE06's by our DFT code. These values leave out spin–orbit coupling, which narrows the ground state's gap by 0.22 eV.", "As the Fermi level rises through the gap, the defect's charge goes from +1 to −1. (+1/−1) lies 0.71 eV above the valence-band top and 0.93 eV below the conduction-band bottom. It takes more than one electron at once, but there the charge 0 lies 0.06 eV higher, so near that a negative U isn't shown.", "Counting from the valence-band top, the study from r²SCAN+rVV10's energies, in the same gap, has (+1/−1) at 0.58 eV; (−1/−2) at 1.62 eV.", "At a charge of +1, it has 3 Al at 1.93 Å, where Sb had 4 Al at 2.67 Å (of which 1 Al is now 3.97 Å away), and lies 0.7 Å off the site. At a charge of −1, it has 3 Al at 1.87 to 1.96 Å, where Sb had 4 Al at 2.67 Å (of which 1 Al is now 3.29 Å away), and lies 1.0 Å off the site, and one Al atom has moved 1.2 Å towards the defect's site.", "The remaining notes are on the crystal's structure and ground state.", "The crystal lies 7 meV per atom above another structure of this formula, a measured one (COD 9008832) in space group F-43m."], "on_the_method": {"known_error": "Twenty donors' levels were 0.13 eV from measured ones on average, but the eight deeper than 0.1 eV were 0.3 off and the worst 1.2."}}, "run_times": {"this_property": ["Our DFT code, r²SCAN single point, 2 runs (4 atoms): 5 s (108 k-points) and 6 s (486 k-points) on 4 vCPUs (AMD EPYC).", "Our DFT code, r²SCAN single point with band energies, 3 runs (4 atoms): from 5 s (108 k-points, bands at 23 k-points) to 9 s (196 k-points, bands at 4 k-points) on 4 vCPUs, summing to 22 s.", "Our DFT code, HSE06 single point with band energies (4 atoms, 144 k-points, bands at 1 k-point): 10 s on 16 vCPUs (AMD EPYC).", "Our DFT code, r²SCAN DFPT Γ-point phonons, permittivity and Born charges with their ground state (4 atoms, 245 k-points, 600-point k-mesh for the density and further k-points of its own for the field's response): 1.9 min on 4 vCPUs (Intel Xeon).", "pydefect, finite-size charge corrections, 24 runs: 2 to 3 s each on 4 vCPUs, summing to 60 s.", "Its runs, timed or not, include those on the perfect crystal, and the semilocal search for the defect's structures."]}}